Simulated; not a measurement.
{"material": "amorphous Zn₅₄Ga₂₉Al₁₇ oxide", "nominal_atomic_percent": {"Al": 7.62, "Ga": 13.0, "O": 55.16, "Zn": 24.22}, "how_its_cells_were_made": "The learned potential PET-MAD-S 1.6 cooled 6 melts of about 97 atoms (starting temperature 3000 to 3700 K) at 66 to 230 K/ps, with its pressure corrected to DFT's, to 45% of their starting temperature, and then to 300 K in a few ps. VASP, in r²SCAN+rVV10 without spin, then relaxed each glass's atoms and volume at 0 K. Springs kept the hot anions from pairing. So fast a quench leaves more disorder than a real glass has, and the composition may really crystallise or unmix.", "cell": "Number 2 of 6. One cell's values scatter about the glass's.", "atoms_in_the_cell": {"Al": 8, "Ga": 12, "O": 54, "Zn": 24}, "structure": {"method": "A learned potential's quench, last relaxed in r²SCAN+rVV10 by our DFT code.", "cubic_cell_side_angstrom": 10.516, "positions_angstrom": {"Al": [[2.47, 10.37, 1.21], [7.98, 3.88, 1.46], [5.19, 6.89, 8.5], [9.57, 6.89, 2.03], [2.4, 8.02, 9.41], [7.83, 6.18, 7.28], [4.52, 5.15, 3.27], [10.13, 1.79, 0.19]], "Ga": [[6.3, 10.51, 2.76], [3.45, 9.35, 7.2], [6.5, 1.77, 7.25], [1.66, 3.28, 9.06], [3.68, 2.04, 6.65], [8.51, 8.31, 4.32], [7.61, 9.05, 8.54], [5.35, 3.51, 9.43], [7.64, 5.28, 4.1], [5.56, 7.61, 3.67], [10.26, 9.12, 10.37], [9.01, 10.48, 2.45]], "O": [[10.19, 1.0, 3.52], [5.71, 7.02, 10.31], [0.3, 1.1, 6.79], [7.35, 10.39, 7.29], [6.02, 1.69, 9.12], [5.72, 8.81, 2.35], [6.74, 8.06, 5.0], [8.86, 1.85, 9.47], [9.06, 8.58, 2.53], [3.36, 0.59, 7.81], [4.56, 5.22, 9.09], [1.69, 8.94, 7.76], [10.13, 7.39, 0.34], [0.49, 3.52, 4.43], [5.39, 1.09, 5.89], [7.5, 0.9, 1.74], [4.75, 0.79, 3.14], [8.12, 2.46, 6.86], [1.78, 6.43, 8.74], [1.03, 1.64, 9.63], [6.14, 5.9, 3.18], [0.75, 6.35, 2.48], [1.61, 9.44, 10.3], [3.81, 6.79, 3.64], [7.25, 5.28, 5.88], [9.48, 2.91, 1.36], [7.63, 5.1, 8.64], [2.79, 7.19, 0.49], [4.04, 8.31, 8.63], [3.63, 2.79, 9.85], [4.47, 6.32, 6.82], [6.78, 7.52, 7.87], [9.97, 0.13, 0.84], [1.57, 6.04, 5.8], [2.32, 9.43, 2.7], [9.42, 6.78, 7.15], [9.83, 8.95, 5.41], [0.09, 3.93, 7.99], [2.07, 1.52, 1.78], [3.81, 8.94, 5.49], [8.47, 5.61, 1.36], [9.05, 6.44, 3.89], [2.46, 3.36, 7.3], [4.57, 4.04, 4.59], [2.82, 1.53, 5.01], [5.14, 3.19, 7.34], [1.4, 4.17, 0.11], [9.5, 9.37, 8.66], [3.88, 4.57, 1.81], [7.05, 9.56, 10.15], [4.05, 10.24, 0.45], [7.71, 10.28, 4.04], [6.6, 3.87, 0.35], [7.77, 3.66, 3.25]], "Zn": [[2.3, 7.55, 2.38], [1.06, 6.0, 0.23], [3.06, 5.23, 7.71], [1.34, 0.31, 8.31], [0.59, 5.54, 4.23], [7.32, 0.97, 10.35], [5.45, 4.72, 6.21], [3.13, 7.06, 5.5], [10.44, 8.39, 7.11], [5.4, 8.84, 0.4], [1.55, 1.98, 3.58], [6.49, 9.94, 5.6], [9.09, 0.92, 7.72], [8.71, 3.55, 8.4], [7.25, 5.86, 10.4], [4.23, 0.95, 9.6], [0.65, 3.02, 6.31], [4.83, 2.24, 4.24], [3.35, 10.27, 4.1], [9.47, 2.81, 3.42], [0.46, 5.76, 7.44], [10.21, 0.24, 5.23], [4.19, 5.85, 0.42], [2.8, 3.16, 1.1]]}}, "density": {"method": "The volume that VASP's r²SCAN+rVV10 gave after the learned potential's quench.", "known_error": "It was 4% from the measured density (root mean square) in 45 oxide glasses and dense films.", "g_per_cm3": 4.98}, "thermal_conductivity": {"method": "Calculated by the harmonic theory of Allen and Feldman, in r²SCAN+rVV10 without spin, by our plane-wave PAW DFT code. That relaxed the cell's atoms again at its volume, to 0.003 eV/Å, and found its force constants by perturbation theory, at 500 eV and Γ. They were interpolated to 4×4×4 wavevectors, with the long-ranged forces of the Born charges. A mode's diffusivity sums its couplings to the others by the heat flux, and we gave that sum's delta function a Gaussian's standard deviation of 1.1 meV, which is four spacings of the lower half of the modes. The modes have Bose–Einstein statistics, and the structure is frozen at every temperature. Anharmonicity, the long free paths of sound waves, any electrons' heat and a film's interfaces are left out.", "known_error": "It usually reads low, and it failed its check on films. For about 55 bulk oxide glasses at room temperature, it gave a median 0.8 of the measured value, and 0.65 to 1.1 for eight in ten. About a quarter of those were measured as diffusivities, which we multiplied by our own heat capacities. For 19 oxide and nitride films the median was 0.8 too, but that range was 0.5 to 1.6, and it predicted the changes between one laboratory's films no better than assuming none. In–Zn and In–Ga–Zn oxides read 0.45 to 0.75, and no oxide of Hf or Zr could be checked. Other temperatures are nearly unchecked, and the cold values can be much lower still, as Si₃N₄'s was at 100 K.", "at_300_k_w_per_m_k": 0.753, "along_x_y_and_z_at_300_k_w_per_m_k": [0.697, 0.829, 0.734], "by_temperature_w_per_m_k": {"100 K": 0.42, "150 K": 0.553, "200 K": 0.644, "250 K": 0.708, "300 K": 0.753, "400 K": 0.81, "500 K": 0.842, "600 K": 0.86}}, "dielectric_response": {"method": "Perturbation theory in r²SCAN+rVV10 by our DFT code, on a shifted 2×2×2 mesh, with the ions' part from the harmonic modes at Γ. One soft mode can dominate that part in a cell.", "known_error": "These weren't themselves checked against measurements. In 356 oxide cells both constants were a median 2% above those of a method in VASP, whose static constant erred by about 25% against measured oxides. That one was 1.6 to 1.8 times too high for five of nine films with much La or Zr, and only 0.4 to 0.6 of the four highest measured constants, those of Nb₂O₅, SrTa₂O₆, LaLuO₃ and a bismuth borate.", "electronic_dielectric_constant": 3.61, "static_dielectric_constant": 10.2, "mean_born_charges_e": {"Al": 2.81, "Ga": 2.84, "O": -1.96, "Zn": 2.06}}, "notes_on_the_results": {"remarks": ["1 of the 6 melts showed Bragg peaks at first, and ended amorphous only when cooled again, faster."]}, "run_times": ["r²SCAN+rVV10 relaxation, perturbation theory with a field and Allen–Feldman sums in our DFT code (98 atoms): 480 s on 16 vCPUs (AMD EPYC)."]}